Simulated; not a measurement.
{"subject": "A step of wet etching: the Si–H bond of SiH₂(SiH₃)–H, attacked in water by H₂SO₅, as an oxidant, with 3 further water molecules", "context": "The cluster is a free molecule that stands for one site of silicon, with no lattice to hold it. The etchant is met in sulfuric acid with H₂O₂. Clusters and etchants are crossed systematically, so this needn't be a workable etch, and one step's rate isn't a film's etch rate.", "cluster_smiles": "[SiH3][SiH2:1][H:2]", "etchant_smiles": "[OH:3][O:4]S(O)(=O)=O", "numbered_atoms": "1 is the centre, 2 leaves it, and 3 or an atom like it attacks, and parts from 4. Protons on N, O, S and halogens are free to move, so the names are of the starting forms.", "total_charge": 0, "method": {"search": "A learned potential (OrbMol-v2), with a correction for the solvent that we fitted to DFT, searched at random for the complexes, intermediates and saddles, with protons passing directly or by way of the other molecules. It kept only paths on which the named etchant breaks the named bond, though a water may bind the centre too, and which leave the cluster's other bonds whole. So an attack by another of the molecules, on another bond or on a capping group may be faster. Most of that search ran on a quicker network that we taught to copy the potential, which then refined the lowest. A further search sought only a 1,2-shift, in which the oxidant's O binds one end of the bond, and the other end moves on to it as the oxidant splits. All structures are closed shells, so no path by way of radicals, or of the solid's own electrons and holes, was searched.", "structures_and_vibrations": "B3LYP-D4 in PySCF, in a C-PCM continuum of water with SMD's radii (but at least 2 Å for metals), then converged the lowest candidates, followed each saddle downhill to both its ends by relaxations in short steps, and gave the vibrations, by differences of its forces. Its basis is def2-SVP on H to F, and def2-TZVP on heavier atoms without the main groups' f functions, with diffuse functions on N, chalcogens and halogens. Every structure, vibration and energy here is from DFT or beyond. ", "energies": "Final energies are single points by PySCF, in the def2-TZVPD basis with density fitting, in SMD's continuum of water at 25 °C, with SMD18's radii for Br and I and at least 2 Å for each metal. Elements past Kr have def2's scalar-relativistic core potentials, and there is no other relativity, no spin–orbit coupling and no counterpoise correction. The second continuum is C-PCM, with 1.2 times the van der Waals radii (1.32 Å for H, and at least 2.4 Å for metals) and no surface tensions. The values in a vacuum are on the same structures. There most ions with two or more negative charges don't bind their last electrons, which only the basis holds in. CCSD(T) is a composite estimate of its basis limit in a vacuum, with ωB97M-V's solvation energy added: Hartree–Fock in quadruple zeta, MP2's correlation extrapolated from triple and quadruple zeta (both by PySCF), and Psi4's DLPNO-CCSD(T) less its local MP2 in triple zeta, with its normal cut-offs, but for a tight one on pairs and looser ones on triples. The bases are jun-cc-pV(n+d)Z for H, B to F and Al to Cl, cc-pwCVnZ for the d block, and aug-cc-pwCVnZ less its highest diffuse shell for the heavier p block, with core potentials from Cu on. The d block's outer cores and the heavier p block's d shells are correlated, and other cores are frozen. On 14 small reactions of ours, the local approximation was 0.014 eV (0.6% of their mean size) from canonical CCSD(T) on average, and at most 0.04 eV (3%), and bound every complex a little too weakly.", "charges_and_bond_orders": "Charges, Wiberg's bond orders (both in intrinsic atomic orbitals) and frontier levels are ωB97M-V's in SMD. Atoms are numbered by their lines in that point's own structure, and angles are in degrees.", "free_energies": "A free energy adds to each method's energy the zero-point and thermal terms of a rigid rotor and harmonic oscillator, with Grimme's free-rotor entropy for soft modes, at 1 mol/L. Each state is the lowest arrangement that was found for it, with no symmetry number or entropy of conformers, so values are for one bond. Changes of conformer and of hydrogen bonds, the moves of protons away from an intermediate's centre or within the reactants' and products' complexes, and a metal's uptake of water are all taken to be fast.", "barriers_and_rates": "The barrier is the largest rise in free energy along the path, from the separate reactants, their complex, or any intermediate that is reached before that rise's top. B3LYP-D4, with estimated thermal terms, judges which minima off the path are so reached. But where such a minimum seemed deep enough to raise the barrier, and its way in lay within about 30 kJ/mol of that top, ωB97M-V at 25 °C settles it for all methods. Every method's barrier is along the path that is lowest by ωB97M-V, which needn't be its own lowest. Rates are Eyring's, with no tunnelling or recrossing. The continuum is that of pure water at 25 °C at every temperature, which is a rough stand-in for a hot or concentrated bath, and its own entropy is counted in the energy. Bringing molecules together costs a gas's entropy here, so a barrier from the separate reactants probably grows too fast with temperature, by roughly 15 kJ/mol in 100 K, and these rates give no reliable activation energy."}, "known_errors": "These calculations missed their check against measurements, in every method. On 31 measured rates of molecules in water, ωB97M-V's barriers are 13 kJ/mol (17%) off on average, which is over a hundredfold in rate. It orders 49 of 53 clearly different pairs of molecules' rates rightly, but its differences are about as far off as the measured ones are large. Against 19 etch rates of Si, Ge and their compounds, each taken as one site's barrier, it's 27 kJ/mol (30%) off, and orders only 16 of 21 clear pairs rightly, so it doesn't predict selectivities. Its 22 activation energies are 30 kJ/mol (51%) too low on average. No molecule tested an oxidation, fluoride's attack on Si, or any bond of Si or Ge but Si–O, and nothing tested HfO₂, ZrO₂, a low-k film or any III–V compound but AlN. For Si–Si and Si–H bonds, ωB97M-V's barriers are 4 kJ/mol (5%) off on average against five etch rates of silicon, in baths with no oxidant. In our oxidations by peroxides, ωB97M-V is on average 14 kJ/mol (about 12% of the barrier) above CCSD(T) at 100 highest saddles whose O–O is over 1.7 Å, by up to 49, but on average level with it at 292 shorter ones. So a barrier with a long O–O is probably too high, and its choice between two mechanisms with unlike O–O lengths is unreliable. The products' complex is the lowest oxidised form that was found, which may lie further steps beyond the last saddle. In our own tests, three new searches in place of the one, with an earlier and less thorough way of following them up, moved 102 barriers by 4 kJ/mol (6%) on average, 13 of them by over 10, and by at most 26. Converging and vibrating the structures again in a triple-zeta basis on every atom moved 21 smaller cases' barriers by 1.2 kJ/mol (1.4%) on average, and by at most 4. The forces leave out the grid's response. Adding it, on a finer grid, moved 34 structures' free energies by 0.3 kJ/mol on average (0.4% of a typical barrier), and by at most 3.", "separate_reactants": {"about": "The zero of every level is the cluster alone at 1 mol/L, and the etchant together with its waters at 1 mol/L, each in the continuum. That leaves out the coming together of HSO₅⁻ and H₃O⁺ from a dilute bath, whose free energy is +20 kJ/mol by ωB97M-V at 1 mol/L, from three waters round each.", "cluster": {"centre": "Si2", "centre's_charge": 0.39, "centre's_neighbours": [{"atoms": "Si2–H6", "group": "H, which leaves", "length_ang": 1.487, "bond_order": 0.96, "charge": -0.13}, {"atoms": "Si2–Si1", "group": "SiH₃", "length_ang": 2.348, "bond_order": 1.01, "charge": 0.39, "angle_from_the_leaving_atom": 110}, {"atoms": "Si2–H7", "group": "H", "length_ang": 1.487, "bond_order": 0.96, "charge": -0.13, "angle_from_the_leaving_atom": 109}, {"atoms": "Si2–H8", "group": "H", "length_ang": 1.487, "bond_order": 0.96, "charge": -0.13, "angle_from_the_leaving_atom": 109}], "highest_filled_eV": -10.248, "lowest_empty_eV": 1.155}, "etchant_with_its_waters": {"molecules": "HSO₅⁻ + H₃O⁺ + 2 H₂O", "highest_filled_eV": -10.793}}, "mechanism": "oxidation in one step", "lowest_path_found": [{"point": "the reactants' complex", "molecules": "HSO₅⁻ + Si₂H₆ + H₃O⁺ + 2 H₂O", "free_energy_at_25_C_kJ_per_mol": {"ωB97M-V": 31.3, "PBE0-D3(BJ)": 31.6, "r²SCAN-D4": 32.0, "LC-ωPBE-D3(BJ)": 30.9, "CCSD(T)": 33.3, "ωB97M-V in C-PCM": 33.6}, "energy_without_thermal_terms_by_ωB97M-V_kJ_per_mol": -14.7, "centre": "Si2", "centre's_charge": 0.39, "centre's_neighbours": [{"atoms": "Si2–H3", "group": "H, which leaves", "length_ang": 1.486, "bond_order": 0.96, "charge": -0.13}, {"atoms": "Si2–Si1", "group": "SiH₃", "length_ang": 2.349, "bond_order": 1.01, "charge": 0.39, "angle_from_the_leaving_atom": 111}, {"atoms": "Si2–H16", "group": "H", "length_ang": 1.482, "bond_order": 0.96, "charge": -0.13, "angle_from_the_leaving_atom": 109}, {"atoms": "Si2–H17", "group": "H", "length_ang": 1.489, "bond_order": 0.96, "charge": -0.13, "angle_from_the_leaving_atom": 108}]}, {"point": "saddle 1", "what": "Between the two ends of its descents, Si2–O4 forms, H3–O4 forms, Si2–H3 breaks, O4–O5 breaks and H18 moves from O4 to O5.", "unstable_mode_per_cm": "775i", "that_mode_mostly_changes": ["H3–O4", "Si2–H3"], "free_energy_at_25_C_kJ_per_mol": {"ωB97M-V": 143.1, "PBE0-D3(BJ)": 112.0, "r²SCAN-D4": 77.5, "LC-ωPBE-D3(BJ)": 161.7, "CCSD(T)": 114.5, "ωB97M-V in C-PCM": 144.7}, "energy_without_thermal_terms_by_ωB97M-V_kJ_per_mol": 110.3, "centre": "Si2", "centre's_charge": 0.46, "centre's_neighbours": [{"atoms": "Si2–H3", "group": "H, which leaves", "length_ang": 1.586, "bond_order": 0.63, "charge": -0.01}, {"atoms": "Si2–Si1", "group": "SiH₃", "length_ang": 2.35, "bond_order": 0.99, "charge": 0.42, "angle_from_the_leaving_atom": 107}, {"atoms": "Si2–O4", "group": "OH(O)", "length_ang": 2.908, "bond_order": 0.11, "charge": -0.41, "hydrogen_bonds_accepted": 0, "angle_from_the_leaving_atom": 10}, {"atoms": "Si2–H16", "group": "H", "length_ang": 1.486, "bond_order": 0.95, "charge": -0.12, "angle_from_the_leaving_atom": 104}, {"atoms": "Si2–H17", "group": "H", "length_ang": 1.482, "bond_order": 0.96, "charge": -0.11, "angle_from_the_leaving_atom": 107}], "other_changing_bonds": [{"atoms": "H3–O4", "length_ang": 1.378, "bond_order": 0.29}, {"atoms": "O4–O5", "length_ang": 1.774, "bond_order": 0.6}], "other_imaginary_modes_counted_as_real_per_cm": ["36i"]}, {"point": "the products' complex", "molecules": "Si₂H₅SO₄⁻ + H₃O⁺ + 3 H₂O", "free_energy_at_25_C_kJ_per_mol": {"ωB97M-V": -402.5, "PBE0-D3(BJ)": -401.3, "r²SCAN-D4": -393.3, "LC-ωPBE-D3(BJ)": -410.1, "CCSD(T)": -410.9, "ωB97M-V in C-PCM": -402.1}, "energy_without_thermal_terms_by_ωB97M-V_kJ_per_mol": -460.1, "centre": "Si2", "centre's_charge": 0.81, "centre's_neighbours": [{"atoms": "Si2–H3", "group": "H(O), which leaves", "length_ang": 4.087, "bond_order": 0, "charge": 0.42}, {"atoms": "Si2–Si1", "group": "SiH₃", "length_ang": 2.348, "bond_order": 0.98, "charge": 0.37}, {"atoms": "Si2–O5", "group": "O(S)", "length_ang": 1.71, "bond_order": 0.65, "charge": -0.93, "hydrogen_bonds_accepted": 1}, {"atoms": "Si2–H16", "group": "H", "length_ang": 1.479, "bond_order": 0.94, "charge": -0.13}, {"atoms": "Si2–H17", "group": "H", "length_ang": 1.481, "bond_order": 0.93, "charge": -0.15}]}], "barrier": {"at_25_C_kJ_per_mol": {"ωB97M-V": 143.1, "PBE0-D3(BJ)": 112.0, "r²SCAN-D4": 77.5, "LC-ωPBE-D3(BJ)": 161.7, "CCSD(T)": 114.5, "ωB97M-V in C-PCM": 144.7}, "range_over_the_methods_kJ_per_mol": 84.2, "that_range_as_percent_of_ωB97M-V's_barrier": 59, "by_ωB97M-V_it_runs": "from the separate reactants to saddle 1", "its_parts_by_ωB97M-V_kJ_per_mol": {"energy_in_a_vacuum": 107.6, "the_continuum": 2.7, "zero_point_energy": -8.8, "thermal_enthalpy": 4.9, "minus_T_times_entropy": 36.6}, "the_same_rise_by_the_structures'_B3LYP-D4_kJ_per_mol": 103.1}, "rates": [{"celsius": 25, "barrier_by_ωB97M-V_kJ_per_mol": 143.1, "log10_of_the_rate_per_second_with_1_mol_per_L_of_etchant_with_its_parts_together": {"ωB97M-V": -12.3, "PBE0-D3(BJ)": -6.8, "r²SCAN-D4": -0.8, "LC-ωPBE-D3(BJ)": -15.5, "CCSD(T)": -7.3, "ωB97M-V in C-PCM": -12.6}}, {"celsius": 80, "barrier_by_ωB97M-V_kJ_per_mol": 150.9, "log10_of_the_rate_per_second_with_1_mol_per_L_of_etchant_with_its_parts_together": {"ωB97M-V": -9.4, "PBE0-D3(BJ)": -4.8, "r²SCAN-D4": 0.3, "LC-ωPBE-D3(BJ)": -12.2, "CCSD(T)": -5.2, "ωB97M-V in C-PCM": -9.7}}, {"celsius": 130, "barrier_by_ωB97M-V_kJ_per_mol": 157.9, "log10_of_the_rate_per_second_with_1_mol_per_L_of_etchant_with_its_parts_together": {"ωB97M-V": -7.5, "PBE0-D3(BJ)": -3.5, "r²SCAN-D4": 1.0, "LC-ωPBE-D3(BJ)": -9.9, "CCSD(T)": -3.8, "ωB97M-V in C-PCM": -7.7}}], "net_reaction": {"about": "That bond's reaction with the neutral reagent, between separate molecules in the continuum with no explicit water, each at 1 mol/L but for water, which is pure. The path's own products may differ from these, as by taking up water. Against eight measured equilibria, ωB97M-V's net reactions are 28 kJ/mol (109%) too favourable for the four in which HF replaces a borate's OH, and 6 (47%) off on average for the rest.", "smiles": "O=S(=O)(O)OO + [SiH3][SiH3] >> O=S(=O)(O)O + O[SiH2][SiH3]", "free_energy_at_25_C_kJ_per_mol": {"ωB97M-V": -428.3, "PBE0-D3(BJ)": -421.3, "r²SCAN-D4": -415.6, "LC-ωPBE-D3(BJ)": -432.3, "CCSD(T)": -437.6, "ωB97M-V in C-PCM": -424.9}, "energy_without_thermal_terms_by_ωB97M-V_kJ_per_mol": -434.9}, "starts_in_the_search": 10471, "doubts": ["Some of these results are doubtful; see the notes after them."], "series": ["Si–H, with H or SiH₃ on the centre, in which what changes is the number of SiH₃ groups on the centre", "Si(SiH₃)–H, with H or OH on the centre, in which what changes is the number of OH groups on the centre", "Si(SiH₃)–H, with H or F on the centre, in which what changes is the number of F groups on the centre", "SiH₂(SiH₃)–H with each etchant"], "structures_ang": {"the separate cluster": ["Si 0.959 0.636 -0.232", "Si -0.959 -0.636 0.233", "H 0.786 1.385 -1.506", "H 1.211 1.614 0.860", "H 2.148 -0.247 -0.360", "H -1.225 -1.594 -0.873", "H -0.777 -1.407 1.492", "H -2.143 0.249 0.387"], "the reactants' complex": ["Si -2.111 0.186 -2.049", "Si -0.305 0.845 -3.399", "H 0.571 -0.316 -3.709", "O 1.736 -0.318 -0.808", "O 2.086 0.207 0.485", "S 1.341 1.669 0.757", "O -0.090 1.420 0.575", "O 1.888 2.611 -0.189", "O 1.745 1.852 2.142", "O 0.655 -0.248 3.815", "O 0.191 -2.355 0.204", "O -0.931 -0.710 1.874", "H -3.135 -0.478 -2.901", "H -1.700 -0.775 -0.998", "H -2.746 1.366 -1.405", "H 0.505 1.911 -2.763", "H -0.835 1.374 -4.686", "H 1.144 -1.072 -0.544", "H -0.756 0.139 1.361", "H 0.219 0.067 4.623", "H 1.114 0.534 3.442", "H -0.437 -2.771 -0.410", "H 0.728 -3.080 0.565", "H -0.532 -1.443 1.293", "H -0.345 -0.616 2.723"], "saddle 1": ["Si 2.740 -0.875 1.208", "Si 0.659 -0.790 2.295", "H -0.346 -0.033 1.330", "O -1.537 0.513 0.904", "O -2.973 1.298 0.219", "S -2.523 1.929 -1.152", "O -3.721 2.632 -1.586", "O -2.162 0.817 -2.055", "O -1.378 2.802 -0.892", "O 1.134 1.654 -0.536", "O 0.178 -0.285 -1.895", "O -0.057 -2.414 -0.466", "H 2.592 -1.232 -0.220", "H 3.418 0.437 1.343", "H 3.556 -1.915 1.892", "H 0.683 0.049 3.521", "H 0.053 -2.106 2.605", "H -2.035 -0.325 1.005", "H 0.095 -1.136 -1.331", "H 1.824 2.173 -0.977", "H 0.310 2.191 -0.605", "H -0.756 0.105 -1.993", "H 0.690 0.425 -1.353", "H -0.958 -2.775 -0.499", "H 0.517 -3.138 -0.763"], "the products' complex": ["Si -0.640 -1.200 3.182", "Si -1.477 0.680 2.051", "H 2.241 -0.677 1.033", "O 2.125 -0.986 0.121", "O -1.228 0.552 0.364", "S -1.573 -0.756 -0.523", "O -1.530 -0.256 -1.889", "O -0.510 -1.710 -0.216", "O -2.884 -1.190 -0.080", "O 2.153 0.850 -1.659", "O 0.725 -0.256 -3.474", "O 0.442 2.553 -0.762", "H -0.780 -0.938 4.639", "H -1.404 -2.423 2.835", "H 0.796 -1.392 2.861", "H -0.733 1.914 2.386", "H -2.925 0.886 2.285", "H 1.186 -1.281 0.063", "H -0.256 1.950 -0.434", "H 2.201 0.145 -0.909", "H 1.650 0.391 -2.432", "H -0.112 -0.348 -2.962", "H 0.997 -1.162 -3.694", "H 1.515 1.579 -1.322", "H 0.023 3.075 -1.464"]}, "notes_on_the_results": {"doubts": ["The structures' own method gives a barrier 40 kJ/mol lower, so ωB97M-V's own saddle may lie elsewhere."]}, "run_times": ["search by a learned potential (OrbMol-v2) plus a model of solvation, 2 runs (25 atoms): 346 to 700 s each on 32 vCPUs (AMD EPYC).", "convergence of saddles, with the descents to their ends, by B3LYP-D4 in C-PCM water, in PySCF, 2 runs (25 atoms): 1,092 to 1,347 s each on 8 vCPUs (AMD EPYC, Intel Xeon).", "relaxation of the lowest candidates by B3LYP-D4 in C-PCM water, in PySCF, 4 runs (17 to 25 atoms): 199 to 1,300 s each on 8 vCPUs (AMD EPYC, Intel Xeon).", "vibrations by B3LYP-D4 in C-PCM water, in PySCF, 5 runs (17 to 25 atoms): 233 to 1,349 s each on 16 vCPUs (AMD EPYC, Intel Xeon).", "def2-TZVPD single points in PySCF, in four functionals in SMD water, and in ωB97M-V also in C-PCM and a vacuum, 10 runs (7 to 25 atoms): 46 to 1,127 s each on 4 vCPUs (AMD EPYC).", "search by a learned potential (OrbMol-v2) plus a model of solvation, 4 runs (7 to 9 atoms): 21 to 193 s each on 4 vCPUs (AMD EPYC).", "relaxation of the lowest candidates by B3LYP-D4 in C-PCM water, in PySCF, 4 runs (7 to 9 atoms): 16 to 68 s each on 4 vCPUs (AMD EPYC).", "vibrations by B3LYP-D4 in C-PCM water, in PySCF, 4 runs (7 to 9 atoms): 44 to 151 s each on 4 vCPUs (AMD EPYC).", "search by a learned potential (OrbMol-v2) plus a model of solvation, 3 runs (17 atoms): 197 to 750 s each on 16 vCPUs (AMD EPYC, Intel Xeon)."]}